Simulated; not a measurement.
{"formula": "CsBaNpO4", "space_group": "I4mm", "property": "electric field gradients and quadrupole couplings", "method": {"name": "r²SCAN+U (U = 1 eV on Np)", "program": "dft", "known_error": "In our tests on 74 crystals, none a known magnet or with a U, 83 quadrupole couplings lay typically 10% from the measured ones, but small ones can be far off, and in four salts with nearly degenerate d orbitals Fe's Mössbauer splittings were mostly 1.6 to 3 times too large."}, "notes": ["The gradients are for atoms at rest. Vzz is the tensor's principal value of largest size. A coupling is the size of eQVzz/h, for the isotope's tabulated quadrupole moment Q (Stone, IAEA, INDC(NDS)-0833, 2021). A site's number counts its element's sites in the structure's order.", "Spin–orbit coupling is left out, which can move the gradients at and beside Np. In our tests it moved some heavy elements' by next to nothing, and Bi's in Bi₂Se₃ by over half.", "The gradients are those of the magnetic state, whose order, uneven filling of the orbitals or slight distortion can give a site a gradient or an asymmetry that the structure's symmetry forbids. Where it makes a site's atoms differ, the largest is given. An NQR line leaves out the hyperfine field of that order, which would split it.", "The remaining notes are on the crystal's structure and ground state.", "The ground state's moments on neptunium are the spins alone, without the orbital moments that spin–orbit coupling brings. The real moments on neptunium, and their order, may be quite different, or they may vanish.", "With spin–orbit coupling a gap in r²SCAN+U is usually too narrow, so it needn't be nearer the real one than the gap without.", "r²SCAN+U can choose the wrong magnetic order, or give one to a crystal that really has none."], "caution": "The crystal's structure or ground state is in some doubt; see the notes after the results.", "values": {"sites": {"Cs": {"Vzz_1e21_V_per_m2": -2.98, "asymmetry": 0.09, "isotope": "133Cs", "quadrupole_coupling_size_MHz": 0.247, "highest_NQR_line_MHz": 0.053}, "Ba": {"Vzz_1e21_V_per_m2": -2.57, "asymmetry": 0.01, "isotope": "137Ba", "quadrupole_coupling_size_MHz": 14.7, "highest_NQR_line_MHz": 7.35}, "Np": {"Vzz_1e21_V_per_m2": null}, "O1": {"Vzz_1e21_V_per_m2": 2.3, "asymmetry": 0.05, "Vzz_axis": "along c (towards a neighbouring Np)", "isotope": "17O", "quadrupole_coupling_size_MHz": 1.42, "highest_NQR_line_MHz": 0.426}, "O2": {"Vzz_1e21_V_per_m2": 0.86, "asymmetry": 0.05, "Vzz_axis": "towards a neighbouring Np", "isotope": "17O", "quadrupole_coupling_size_MHz": 0.535, "highest_NQR_line_MHz": 0.16}, "O3": {"Vzz_1e21_V_per_m2": -2.35, "asymmetry": 0.47, "Vzz_axis": "at 88° to its shortest bond (to Np)", "isotope": "17O", "quadrupole_coupling_size_MHz": 1.45, "highest_NQR_line_MHz": 0.419}}}, "structure": {"cell": {"a": 4.482, "c": 13.71}, "sites": [["Cs", "2a", 0, 0, 0], ["Ba", "2a", 0, 0, 0.2901], ["Np", "2a", 0, 0, 0.6495], ["O", "2a", 0, 0, 0.5039], ["O", "2a", 0, 0, 0.795], ["O", "4b", 0, 0.5, 0.1659]], "relaxed_in": "r²SCAN+U (U = 1 eV on Np)", "starting_structure": "a calculated one from the Alexandria database"}, "ground_state": {"method": "r²SCAN+U", "program": "dft", "energy_above_hull_meV_per_atom": 24, "magnetic_order": "ferromagnetic", "kind_of_order_is_decided_in_this_method": false}, "notes_on_the_results": {"notes": ["In 10²¹ V/m², Vzz comes out as +11.8 (asymmetry 0.30) at Np. That isn't given as a value, since the f shell may be partly filled, and this calculation can't be relied on for which of its orbitals are filled.", "By Löwdin's projections, O1's p orbital along the axis of Vzz holds 1.52 electrons, and the two across it 1.62 each on average; O2's p orbital along the axis of Vzz holds 1.52 electrons, and the two across it 1.62 each on average; O3's p orbital along the axis of Vzz holds 1.68 electrons, and the two across it 1.59 each on average. These counts move charge from anions to cations, so they compare only between sites with like neighbours, and to about 0.03 electron. In our tests an imbalance of under 0.2 electron followed the gradient poorly.", "The remaining notes are on the crystal's structure and ground state.", "The magnetic order is undecided, since the lowest states are too close to rank with confidence.", "An order of the f orbitals shifts atoms by up to 0.05 Å, which is averaged out in the structure that is given.", "The electrons with a U may settle in several states, and this is the lowest that a search found in this cell."]}, "run_times": {"this_property": ["r²SCAN+U single point with electric field gradients (7 atoms, 288 k-points, spin-polarised): 2.5 min on 4 vCPUs (Intel Xeon).", "r²SCAN+U single point (7 atoms, 288 k-points, spin-polarised): 2.4 min on 4 vCPUs (Intel Xeon).", "Together these used 20 vCPU-minutes."]}}